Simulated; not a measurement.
{"formula": "Gd3Mg3HgGa2", "space_group": "P-62m", "property": "magnetic ground state among collinear orders", "method": {"name": "r²SCAN", "program": "dft", "known_error": "On compounds whose moments are Gd's in our tests, it told rightly whether a magnet has a net moment or is an antiferromagnet in 74 of 88, and gave a net moment to 14 of the 68 antiferromagnets. Its competing phases and elements may have used any of our builds. Put on one zero, their energies agreed within 0.13 meV per atom in nine of ten, but about one magnetic run in fifty ended in another state."}, "notes": ["The moments are spins alone, and a site's is that within a sphere whose radius is about 0.4 of its atom's shortest bond.", "The values with spin–orbit coupling rest on a further run, with no atom moved and the spins started along c. All the others leave it out.", "r²SCAN can choose the wrong magnetic order in a metal."], "caution": "Some of these results are doubtful; see the notes after them.", "structure": {"cell": {"a": 7.384, "c": 4.474}, "sites": [["Gd", "3f", 0.4256, 0, 0], ["Mg", "3g", 0.7531, 0, 0.5], ["Hg", "1a", 0, 0, 0], ["Ga", "2d", "1/3", "2/3", 0.5]], "relaxed_in": "r²SCAN", "starting_structure": "a calculated one from the Open Quantum Materials Database"}, "values": {"magnetic_order": "antiferromagnetic", "kind_of_order_is_decided_in_this_method": true, "net_moment_μB_per_formula_unit": 0.0, "site_moments_μB": {"Gd": [7.21, -7.21]}, "with_spin_orbit": {"sizes_of_spin_moments_μB": {"Gd": 7.18}}, "without_it_on_the_same_k_points": {"sizes_of_spin_moments_μB": {"Gd": 7.21}}, "list_of_orders": [{"order": "the ground state's order (spins opposed in 2/3 of the Gd–Gd pairs at 3.82 Å, none at 4.46 Å, 2/3 at 5.45 Å, none at 7.35 Å and 2/3 at 7.39 Å)", "energy_meV_per_magnetic_atom": -34}, {"order": "spins opposed in 1/3 of the Gd–Gd pairs at 3.82 Å, none at 4.46 Å, 2/3 at 5.45 Å, 2/3 at 7.35 Å and 2/3 at 7.39 Å", "energy_meV_per_magnetic_atom": -29}, {"order": "spins opposed in 2/3 of the Gd–Gd pairs at 3.82 Å, none at 4.46 Å, 2/3 at 5.45 Å, 2/3 at 7.35 Å and none at 7.39 Å", "energy_meV_per_magnetic_atom": -24}, {"order": "spins opposed in 2/3 of the Gd–Gd pairs at 3.82 Å, none at 4.46 Å, none at 5.45 Å, 2/3 at 7.35 Å and 2/3 at 7.39 Å", "energy_meV_per_magnetic_atom": -23}, {"order": "parallel spins", "energy_meV_per_magnetic_atom": 0}]}, "ground_state": {"method": "r²SCAN", "program": "dft", "energy_above_hull_meV_per_atom": 0}, "notes_on_the_results": {"notes": ["By their coarse meshes of k-points, the list's energies can be several meV off.", "Spins are opposed in 2/3 of the Gd–Gd pairs at 3.81 Å and in none at 4.47 Å. The spins form alternating (100) layers, 0.9 to 2.7 Å apart.", "This is the lowest state found from nine collinear starts. The list's distances and energies, per Gd, are from rougher runs with fewer k-points, on the structure relaxed from parallel spins. With the two compared states relaxed and with the full k-points, this state lies 34 meV per Gd below parallel spins. The list leaves out further states, from −18.6 up.", "In its magnetic order, a distortion shifts atoms by up to 0.01 Å, which is averaged out in the structure that is given."]}}